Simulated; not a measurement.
{"formula": "GaAlO3", "space_group": "C2/m", "property": "a calculation that gave no result", "of": {"calculation": "a search for hops corrected by DFT", "settings": {"ion": "O", "by": "vacancy", "directions": 1}}, "method": {"name": "a search for hops corrected by DFT, for the crystal as relaxed in r²SCAN", "program": "UPET 0.3.1, and the DFT code"}, "notes": ["The remaining notes are on the crystal's structure and ground state.", "The gap in r²SCAN is typically 20 to 30% too narrow, by our tests."], "structure": {"cell": {"a": 12.003, "b": 2.954, "c": 5.724, "beta": 104.26}, "sites": [["Ga", "4i", 0.0915, 0, 0.2969], ["Al", "4i", 0.3399, 0, 0.1816], ["O", "4i", 0.1651, 0, 0.6174], ["O", "4i", 0.1751, 0, 0.0611], ["O", "4i", 0.4988, 0, 0.2409]], "relaxed_in": "r²SCAN", "starting_structure": "an ordered model of a disordered alloy, made by putting other elements into a structure from the Materials Project or the Crystallography Open Database and relaxing it with the learned potential PET-OMat"}, "ground_state": {"method": "r²SCAN", "program": "dft", "energy_above_hull_meV_per_atom": 2, "magnetic_order": "none"}, "notes_on_the_results": {"notes": ["No barrier is given for O by vacancies, since DFT moves the vacancy's atoms so far from the learned potential's places that it may be another one. The search ran in the learned potential PET-MAD, in a supercell of 60 atoms that repeats every 8.5 Å, with the crystal's lattice held. The vacancy is made by removing O²⁻, against a uniform background charge. As the potential relaxes it in this supercell, without DFT, the vacancy is lowest at O3. It is 0.97 eV higher at O1 and 1.43 eV higher at O2. In r²SCAN, O1 is the lowest, and O2 is 0.22 eV higher and O3 is 0.67 eV higher. As DFT relaxed O3, an atom moved 1.0 Å, so its energy may be another form's. As DFT relaxed O1, an atom moved 1.4 Å, so its energy may be another form's. As DFT relaxed O2, an atom moved 1.3 Å, so its energy may be another form's. Energies are counted from the vacancy's lowest form, and the potential's values, in the same supercell, are in brackets. Those come from structures that the potential relaxed and DFT didn't. The vacancy's hop calculated in r²SCAN is one from O1 to O3, of 2.74 Å, with its saddle at 2.06 eV (3.59). The potential's own energies, on structures that it relaxed and DFT didn't, give 3.59 eV in this supercell. Taken as they stand, DFT's give a path along b at 2.06 eV. That figure fails a check, so it may be far off, and doesn't count as a value. The potential's own figures are also in doubt, since the top of a hop that may decide the barrier changes from 3.97 to 1.35 eV between supercells of 60 and 300 atoms. So large a fall of the potential's barrier probably isn't an effect of the cell's size. In 16 of 18 such falls that we tested, the saddle had slid off as it was relaxed again in the larger cell. Within one search, any second potential only recalculates the energies, with no atom moved, and its figures aren't given here."]}, "run_times": {"this_calculation": ["The learned potential PET-MAD, relaxations and nudged elastic bands for a vacancy's hops (59 atoms, at least 12 paths, minima and saddles relaxed again with 299 atoms): 18 min on 16 vCPUs (AMD EPYC).", "The learned potential PET-MAD, finite-difference Hessian to precondition DFT's steps, 4 runs (59 atoms): 42 to 46 s each on 4 vCPUs (Intel Xeon), summing to 2.9 min.", "r²SCAN single point, 37 runs (59 atoms, 1 k-point, charged cell): 9 to 15 s each on 4 vCPUs (AMD EPYC), summing to 6.8 min.", "Together these used 5.5 vCPU-hours."]}}